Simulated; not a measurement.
{"formula": "AlAs", "space_group": "P6_3mc", "property": "point defect", "of": {"defect": "As on Al's site"}, "method": {"name": "DD-RSH-CAM supercell at one k-point, with the atoms held where r²SCAN left them after a search in PBEsol, and corrected for its size", "program": "VASP 6.6.1, with our DFT code for the band gap and the permittivities, and pydefect 0.10.1 for the correction"}, "notes": ["Charges from +2 to −2 were calculated, in a supercell of 48 atoms whose images lie 10.4 Å apart. There, at one mean-value k-point, away from Γ, VASP relaxed 19 defect structures with PBEsol, and then, with r²SCAN, the best at each charge that the defect held. A relaxation stops, often at its first step in the second functional, once it is predicted to gain under 4 meV more in the first or 8 meV in the second, and that gain is counted. One that runs out of steps may have up to 50 meV left. The size correction (after Kumagai and Oba) uses a static permittivity of 10.0 to 10.7 by axis.", "Only the nearest neighbours are listed, so longer bonds may be left out.", "The remaining notes are on the crystal's structure and ground state.", "The gap in r²SCAN is typically 20 to 30% too narrow, by our tests."], "caution": "Some of these results are doubtful; see the notes after them.", "structure": {"cell": {"a": 4.007, "c": 6.586}, "sites": [["Al", "2b", "1/3", "2/3", 0], ["As", "2b", "1/3", "2/3", 0.3744]], "relaxed_in": "r²SCAN", "starting_structure": "a calculated one from the Alexandria database"}, "values": {"host_band_gap_eV": 2.54, "stable_charges": [2, 1, 0, -2], "further_charges_may_be_stable": true, "transition_levels": [{"charges": "+2/+1", "above_valence_band_eV": 0.67, "below_conduction_band_eV": 1.86}, {"charges": "+1/0", "above_valence_band_eV": 1.11, "below_conduction_band_eV": 1.43}, {"charges": "0/-2", "above_valence_band_eV": 2.28, "below_conduction_band_eV": 0.26}]}, "ground_state": {"method": "r²SCAN", "program": "our DFT code", "energy_above_hull_meV_per_atom": 6, "magnetic_order": "none"}, "notes_on_the_results": {"notes": ["VASP then ran DD-RSH-CAM on five of the defect's structures and on the perfect cell, with the atoms held. Those are the states that were stable in r²SCAN or might become so, and the hybrid hasn't tested any other charge. The valence-band top is the perfect cell's highest level, moved by r²SCAN's step from its k-point to the true top, and the gap of 2.5 eV is DD-RSH-CAM's by our DFT code. DD-RSH-CAM's share of exact exchange falls from 100% at short range to 12% at long range, which is the inverse of the crystal's electronic permittivity, and is half way between at 0.4 Å.", "As the Fermi level rises through the gap, the defect's charge goes from +2 to +1, then 0, then −2. (+2/+1) lies 0.67 eV above the valence-band top and 1.86 eV below the conduction-band bottom. (+1/0) lies 1.11 eV above the valence-band top and 1.43 eV below the conduction-band bottom. (0/−2) lies 2.28 eV above the valence-band top and 0.26 eV below the conduction-band bottom. It takes more than one electron at once, but there the charge −1 lies 0.00 eV higher, so near that a negative U isn't shown.", "Counting from the valence-band top, the study from r²SCAN's energies, in HSE06's gap of 2.4 eV, has (+2/+1) at 0.46 eV; (+1/0) at 0.93 eV; (0/−2) at 2.16 eV. That puts (+2/+1) 1.93 eV, (+1/0) 1.46 eV and (0/−2) 0.23 eV below HSE06's conduction-band bottom.", "At a charge of +2, it has 4 As at 2.48 Å, where Al had 4 As at 2.46 Å. At a charge of +1, with one unpaired electron and 82% of the atoms' spin on five As, it has 4 As at 2.54 Å, where Al had 4 As at 2.46 Å. At a charge of 0, it has 4 As at 2.58 to 2.60 Å, where Al had 4 As at 2.46 Å. At a charge of −2, it has 3 As at 2.58 to 2.60 Å and 1 Al at 2.88 Å, where Al had 4 As at 2.46 Å (of which 1 As is now 3.25 Å away), and lies 1.0 Å off the site.", "That near the conduction-band bottom, and at so high a charge, (0/−2) may not lie in the gap at all, given the error of the correction for the cell's size.", "The remaining notes are on the crystal's structure and ground state.", "The crystal lies 6 meV per atom above another structure of this formula, a measured one (COD 1540257) in space group F-43m."], "on_the_method": {"known_error": "This sort of defect wasn't checked systematically, but donors' levels deeper than 0.1 eV were 0.4 eV from measured ones on average, and anion vacancies' 0.2 eV."}}, "run_times": {"this_property": ["Our DFT code, r²SCAN DFPT permittivity and Born charges with their ground state (4 atoms, 196 k-points, 600-point k-mesh for the density and further k-points of its own for the field's response): 40 s on 4 vCPUs (AMD EPYC).", "Our DFT code, RPA@r²SCAN dielectric matrix at one q-point with its ground state (4 atoms, 2×2×2 k-mesh, 822 empty bands, 150 eV screening cutoff): 12 s on 4 vCPUs (Intel Xeon).", "Our DFT code, DD-RSH-CAM single point (4 atoms, 144 k-points): 12 s on 16 vCPUs (Intel Xeon).", "Our DFT code, DD-RSH-CAM's screened stand-in single point with band energies (4 atoms, 144 k-points, bands at 1 k-point): 15 s on 16 vCPUs (Intel Xeon).", "Our DFT code, r²SCAN single point (4 atoms, 144 k-points): 5 s on 4 vCPUs (Intel Xeon).", "Our DFT code, HSE06 single point with band energies (4 atoms, 144 k-points, bands at 1 k-point): 11 s on 16 vCPUs (Intel Xeon).", "Our DFT code, r²SCAN single point with band energies (4 atoms, 245 k-points, bands at 4 k-points): 6 s on 4 vCPUs (Intel Xeon).", "Our DFT code, r²SCAN DFPT Γ-point phonons, permittivity and Born charges with their ground state (4 atoms, 196 k-points, 600-point k-mesh for the density and further k-points of its own for the field's response): 38 s on 4 vCPUs (AMD EPYC).", "pydefect, finite-size charge corrections, 21 runs: 2 to 4 s each on 4 vCPUs, summing to 53 s.", "Its runs, timed or not, include those on the perfect crystal, and the semilocal search for the defect's structures."]}}